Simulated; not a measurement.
{"formula": "Y3Sc4", "space_group": "Immm", "property": "electric field gradients and quadrupole couplings", "method": {"name": "r²SCAN", "program": "dft", "known_error": "In our tests on 74 crystals, none a known magnet or with a U, 83 quadrupole couplings lay typically 10% from the measured ones, but small ones can be far off, and in four salts with nearly degenerate d orbitals Fe's Mössbauer splittings were mostly 1.6 to 3 times too large."}, "notes": ["The gradients are for atoms at rest. Vzz is the tensor's principal value of largest size. A coupling is the size of eQVzz/h, for the isotope's tabulated quadrupole moment Q (Stone, IAEA, INDC(NDS)-0833, 2021). A site's number counts its element's sites in the structure's order.", "The gradients are those of the magnetic state, whose order, uneven filling of the orbitals or slight distortion can give a site a gradient or an asymmetry that the structure's symmetry forbids. Where it makes a site's atoms differ, the largest is given. An NQR line leaves out the hyperfine field of that order, which would split it."], "caution": "Some of these results are doubtful; see the notes after them.", "structure": {"cell": {"a": 3.48, "b": 4.666, "c": 24.693}, "sites": [["Y", "2a", 0, 0, 0], ["Y", "4i", 0, 0, 0.1445], ["Sc", "4i", 0, 0, 0.2817], ["Sc", "4i", 0, 0, 0.4281]], "relaxed_in": "r²SCAN", "starting_structure": "a calculated one from the Alexandria database"}, "values": {"sites": {"Y1": {"Vzz_1e21_V_per_m2": -2.29, "asymmetry": 0.03}, "Y2": {"Vzz_1e21_V_per_m2": -1.85, "asymmetry": 0.51}, "Sc1": {"Vzz_1e21_V_per_m2": 0.38, "asymmetry": 0.79, "Vzz_axis": "at 37° to its shortest bond (to Sc)", "isotope": "45Sc", "quadrupole_coupling_size_MHz": 2.0, "highest_NQR_line_MHz": 0.401}, "Sc2": {"Vzz_1e21_V_per_m2": 1.7, "asymmetry": 0.9, "Vzz_axis": "along b", "isotope": "45Sc", "quadrupole_coupling_size_MHz": 9.05, "highest_NQR_line_MHz": 1.77}}}, "ground_state": {"method": "r²SCAN", "program": "dft", "energy_above_hull_meV_per_atom": 98, "magnetic_order": "antiferromagnetic"}, "notes_on_the_results": {"notes": ["At Y1 and Y2, a coarser mesh of k-points may change the gradient by up to a quarter, or by 0.04 × 10²¹ V/m² where it is small.", "Where the asymmetry is near 1, Vzz's sign and axis say little.", "The remaining notes are on the crystal's structure and ground state.", "DFT often gives a metal weak moments that the real one lacks, so this one's may not be real."]}, "run_times": {"this_property": ["r²SCAN single point with electric field gradients, 2 runs (14 atoms, spin-polarised): 87 s (225 k-points) and 2.9 min (560 k-points) on 16 vCPUs (AMD EPYC)."]}}